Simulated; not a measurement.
{"series": "Wet etching of Si(OH)₃–OCH₃, with 3 further water molecules", "what_changes": "the etchant", "about": "These values are gathered from the members' own records, and the series may have further members that aren't given here. A pair of members is compared in the methods that have both. The methods disagree on it if two put it in opposite orders, each by more than any stated margin, and it's otherwise too close to tell if one is within that margin. Signs are counted likewise. A percentage is null where the mean size is within the margin. Agreement between methods doesn't show that they're right.", "quantities": [{"quantity": "the free-energy barrier at 25 °C, in kJ/mol, as the largest rise from the separate reactants, their complex or an intermediate", "methods_and_checks": ["Each cluster is a free molecule, whose name gives the bond that breaks after a dash, or as atoms 1 and 2 of its SMILES, and one step's rate isn't a film's etch rate. The functionals' values are def2-TZVPD single points by PySCF 2.15.1, in SMD water unless another continuum is named, on B3LYP-D4's structures, which a learned potential proposed, and with B3LYP-D4's vibrations. Any CCSD(T) is Psi4 1.11's DLPNO, with MP2's correction to the basis limit and ωB97M-V's solvation. The separate reactants are the cluster alone, and the etchant with its waters, each at 1 mol/L but for water, which is pure. Every method's barrier is along the path whose top is the lowest found by ωB97M-V, though it may start from a minimum beside that path, and every method's highest free energy is on that same path, which needn't be the lowest by the other methods. These calculations missed their check against measurements. ωB97M-V's barriers are 13 kJ/mol (17%) off on average for molecules in water, and order 49 of 53 clearly different pairs rightly, but its differences are about as far off as the measured ones are large. Against films' etch rates it's 27 kJ/mol (30%) off for Si, Ge and their compounds, and 44 (54%) too low for metals' oxides. It orders only 24 of 35 clear pairs of films rightly, and wrongly makes nitride faster than silica in dilute HF, and Ge slower than Si in H₂O₂.", {"for": ["OH⁻", "H₃O⁺ (hydrolysis)", "water, helped by H₃PO₄"], "about": "Water's own path also runs in such a bath, so a barrier above water's doesn't mean that this etchant slows the step."}, {"for": ["H₃O⁺ (hydrolysis)"], "about": "H₃O⁺ has to stay beside the bond, and one of its own few waters attacks, so its barrier is probably higher than in a bath. "}, {"for": ["HF with H₃O⁺"], "about": "The etchant's parts start together, and the cost of bringing them together from a dilute bath is left out."}], "members": [{"member": "water", "note": "Associative.", "ωB97M-V": 88.8, "PBE0-D3(BJ)": 84.0, "r²SCAN-D4": 74.1, "LC-ωPBE-D3(BJ)": 87.2, "CCSD(T)": 96.4, "ωB97M-V in C-PCM": 97.8}, {"member": "OH⁻", "note": "Associative.", "ωB97M-V": 47.6, "PBE0-D3(BJ)": 51.9, "r²SCAN-D4": 48.1, "LC-ωPBE-D3(BJ)": 49.2, "CCSD(T)": 51.0, "ωB97M-V in C-PCM": 46.2}, {"member": "H₃O⁺ (hydrolysis)", "note": "Associative.", "PBE0-D3(BJ)": 67.5, "r²SCAN-D4": 60.6, "LC-ωPBE-D3(BJ)": 69.9, "CCSD(T)": 71.4, "ωB97M-V in C-PCM": 66.4}, {"member": "HF", "note": "Associative.", "ωB97M-V": 63.5, "PBE0-D3(BJ)": 65.4, "r²SCAN-D4": 56.1, "LC-ωPBE-D3(BJ)": 68.1, "CCSD(T)": 72.1, "ωB97M-V in C-PCM": 70.1}, {"member": "F⁻", "note": "Associative.", "ωB97M-V": 71.6, "PBE0-D3(BJ)": 68.5, "r²SCAN-D4": 58.3, "LC-ωPBE-D3(BJ)": 78.9, "CCSD(T)": 74.8, "ωB97M-V in C-PCM": 62.9}, {"member": "HF₂⁻", "note": "Associative.", "ωB97M-V": 64.2, "PBE0-D3(BJ)": 58.9, "r²SCAN-D4": 44.4, "LC-ωPBE-D3(BJ)": 67.6, "CCSD(T)": 73.1, "ωB97M-V in C-PCM": 61.2}, {"member": "HF with H₃O⁺", "note": "Associative. Its zero leaves out the coming together of HF and H₃O⁺ from a dilute bath, whose free energy is +21 kJ/mol by ωB97M-V at 1 mol/L, from three waters round each.", "ωB97M-V": 55.9, "PBE0-D3(BJ)": 59.2, "r²SCAN-D4": 50.8, "LC-ωPBE-D3(BJ)": 60.3, "ωB97M-V in C-PCM": 61.9}, {"member": "H₃PO₄", "note": "Associative.", "ωB97M-V": 66.8, "PBE0-D3(BJ)": 62.5, "r²SCAN-D4": 55.0, "LC-ωPBE-D3(BJ)": 63.3, "ωB97M-V in C-PCM": 63.4}, {"member": "water, helped by H₃PO₄", "note": "Associative.", "ωB97M-V": 69.4, "PBE0-D3(BJ)": 65.8, "r²SCAN-D4": 57.1, "LC-ωPBE-D3(BJ)": 69.5, "ωB97M-V in C-PCM": 73.9}]}, {"quantity": "the path's highest free energy above the separate reactants at 25 °C, in kJ/mol", "methods_and_checks": ["Each cluster is a free molecule, whose name gives the bond that breaks after a dash, or as atoms 1 and 2 of its SMILES, and one step's rate isn't a film's etch rate. The functionals' values are def2-TZVPD single points by PySCF 2.15.1, in SMD water unless another continuum is named, on B3LYP-D4's structures, which a learned potential proposed, and with B3LYP-D4's vibrations. Any CCSD(T) is Psi4 1.11's DLPNO, with MP2's correction to the basis limit and ωB97M-V's solvation. The separate reactants are the cluster alone, and the etchant with its waters, each at 1 mol/L but for water, which is pure. Every method's barrier is along the path whose top is the lowest found by ωB97M-V, though it may start from a minimum beside that path, and every method's highest free energy is on that same path, which needn't be the lowest by the other methods. These calculations missed their check against measurements. ωB97M-V's barriers are 13 kJ/mol (17%) off on average for molecules in water, and order 49 of 53 clearly different pairs rightly, but its differences are about as far off as the measured ones are large. Against films' etch rates it's 27 kJ/mol (30%) off for Si, Ge and their compounds, and 44 (54%) too low for metals' oxides. It orders only 24 of 35 clear pairs of films rightly, and wrongly makes nitride faster than silica in dilute HF, and Ge slower than Si in H₂O₂.", {"for": ["OH⁻", "H₃O⁺ (hydrolysis)", "water, helped by H₃PO₄"], "about": "Water's own path also runs in such a bath, so a barrier above water's doesn't mean that this etchant slows the step."}, {"for": ["H₃O⁺ (hydrolysis)"], "about": "H₃O⁺ has to stay beside the bond, and one of its own few waters attacks, so its barrier is probably higher than in a bath. "}, {"for": ["HF with H₃O⁺"], "about": "The etchant's parts start together, and the cost of bringing them together from a dilute bath is left out."}], "members": [{"member": "water", "ωB97M-V": 88.8, "PBE0-D3(BJ)": 84.0, "r²SCAN-D4": 74.1, "LC-ωPBE-D3(BJ)": 87.2, "CCSD(T)": 96.4, "ωB97M-V in C-PCM": 97.8}, {"member": "OH⁻", "ωB97M-V": 37.3, "PBE0-D3(BJ)": 42.0, "r²SCAN-D4": 32.4, "LC-ωPBE-D3(BJ)": 46.5, "CCSD(T)": 42.0, "ωB97M-V in C-PCM": 33.7}, {"member": "H₃O⁺ (hydrolysis)", "PBE0-D3(BJ)": 67.5, "r²SCAN-D4": 60.6, "LC-ωPBE-D3(BJ)": 69.9, "CCSD(T)": 71.4, "ωB97M-V in C-PCM": 66.4}, {"member": "HF", "ωB97M-V": 63.5, "PBE0-D3(BJ)": 65.4, "r²SCAN-D4": 56.1, "LC-ωPBE-D3(BJ)": 68.1, "CCSD(T)": 72.1, "ωB97M-V in C-PCM": 70.1}, {"member": "F⁻", "ωB97M-V": 71.6, "PBE0-D3(BJ)": 68.5, "r²SCAN-D4": 58.3, "LC-ωPBE-D3(BJ)": 78.9, "CCSD(T)": 74.8, "ωB97M-V in C-PCM": 62.9}, {"member": "HF₂⁻", "ωB97M-V": 64.2, "PBE0-D3(BJ)": 58.9, "r²SCAN-D4": 44.4, "LC-ωPBE-D3(BJ)": 67.6, "CCSD(T)": 73.1, "ωB97M-V in C-PCM": 61.2}, {"member": "HF with H₃O⁺", "ωB97M-V": 55.9, "PBE0-D3(BJ)": 59.2, "r²SCAN-D4": 50.8, "LC-ωPBE-D3(BJ)": 60.3, "ωB97M-V in C-PCM": 61.9}, {"member": "H₃PO₄", "ωB97M-V": 66.8, "PBE0-D3(BJ)": 62.5, "r²SCAN-D4": 54.6, "LC-ωPBE-D3(BJ)": 63.3, "ωB97M-V in C-PCM": 63.4}, {"member": "water, helped by H₃PO₄", "ωB97M-V": 69.4, "PBE0-D3(BJ)": 65.8, "r²SCAN-D4": 57.1, "LC-ωPBE-D3(BJ)": 69.5, "ωB97M-V in C-PCM": 73.9}]}, {"quantity": "the free energy of the whole reaction with the neutral reagent, between separate molecules with no explicit water at 25 °C, in kJ/mol", "methods_and_checks": ["Each cluster is a free molecule, whose name gives the bond that breaks after a dash, or as atoms 1 and 2 of its SMILES, and one step's rate isn't a film's etch rate. The functionals' values are def2-TZVPD single points by PySCF 2.15.1, in SMD water unless another continuum is named, on B3LYP-D4's structures, which a learned potential proposed, and with B3LYP-D4's vibrations. Any CCSD(T) is Psi4 1.11's DLPNO, with MP2's correction to the basis limit and ωB97M-V's solvation. The separate reactants are the cluster alone, and the etchant with its waters, each at 1 mol/L but for water, which is pure.", "Against eight measured equilibria, ωB97M-V's net reactions are 28 kJ/mol (109%) too favourable for the four in which HF replaces a borate's OH, and 6 (47%) off on average for the rest.", {"for": ["HF"], "about": "Against the NBS tables (Wagman et al., J. Phys. Chem. Ref. Data 11, Suppl. 2, 1982), ωB97M-V in SMD hydrates a lone HF 14 kJ/mol (43%) too weakly, and a water 4 kJ/mol (16%) too strongly, which by itself makes the side with HF too high."}], "members": [{"member": "water", "ωB97M-V": -9.3, "PBE0-D3(BJ)": -10.3, "r²SCAN-D4": -10.4, "LC-ωPBE-D3(BJ)": -9.3, "CCSD(T)": -8.4, "ωB97M-V in C-PCM": -9.3}, {"member": "HF", "ωB97M-V": -43.4, "PBE0-D3(BJ)": -43.2, "r²SCAN-D4": -46.6, "LC-ωPBE-D3(BJ)": -42.4, "CCSD(T)": -43.6, "ωB97M-V in C-PCM": -41.1}, {"member": "H₃PO₄", "ωB97M-V": -1.9, "PBE0-D3(BJ)": -3.3, "r²SCAN-D4": -2.0, "LC-ωPBE-D3(BJ)": -3.7, "CCSD(T)": -2.7, "ωB97M-V in C-PCM": -3.7}], "agreement": {"margin": 4.0, "all methods": {"on_each_member's_sign": {"agree": 2, "disagree": 0, "too_close_to_tell": 1}, "on_each_pair's_order": {"agree": 3, "disagree": 0}}, "PBE0-D3(BJ) against ωB97M-V": {"on_each_member's_sign": {"agree": 2, "disagree": 0, "too_close_to_tell": 1}, "on_each_pair's_order": {"agree": 3, "disagree": 0}, "mean_difference": -0.733, "mean_absolute_difference_as_percent_of_the_mean_size": 4.8, "mean_absolute_difference_in_changes_between_members_as_percent_of_their_mean_size": 3.9}, "r²SCAN-D4 against ωB97M-V": {"on_each_member's_sign": {"agree": 2, "disagree": 0, "too_close_to_tell": 1}, "on_each_pair's_order": {"agree": 3, "disagree": 0}, "mean_difference": -1.47, "mean_absolute_difference_as_percent_of_the_mean_size": 8.1, "mean_absolute_difference_in_changes_between_members_as_percent_of_their_mean_size": 7.5}, "LC-ωPBE-D3(BJ) against ωB97M-V": {"on_each_member's_sign": {"agree": 2, "disagree": 0, "too_close_to_tell": 1}, "on_each_pair's_order": {"agree": 3, "disagree": 0}, "mean_difference": -0.267, "mean_absolute_difference_as_percent_of_the_mean_size": 5.1, "mean_absolute_difference_in_changes_between_members_as_percent_of_their_mean_size": 6.7}, "CCSD(T) against ωB97M-V": {"on_each_member's_sign": {"agree": 2, "disagree": 0, "too_close_to_tell": 1}, "on_each_pair's_order": {"agree": 3, "disagree": 0}, "mean_difference": -0.0333, "mean_absolute_difference_as_percent_of_the_mean_size": 3.5, "mean_absolute_difference_in_changes_between_members_as_percent_of_their_mean_size": 4.1}, "ωB97M-V in C-PCM against ωB97M-V": {"on_each_member's_sign": {"agree": 2, "disagree": 0, "too_close_to_tell": 1}, "on_each_pair's_order": {"agree": 3, "disagree": 0}, "mean_difference": 0.167, "mean_absolute_difference_as_percent_of_the_mean_size": 7.5, "mean_absolute_difference_in_changes_between_members_as_percent_of_their_mean_size": 9.9}}}]}